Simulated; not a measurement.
{"formula": "EuBN2", "space_group": "R-3c", "property": "magnetic ground state among collinear orders", "method": {"name": "r²SCAN", "program": "dft", "known_error": "On compounds whose moments are Eu's in our tests, it told rightly whether a magnet has a net moment or is an antiferromagnet in 40 of 65, gave a net moment to 25 of the 51 antiferromagnets, and gave moments to all 6 that have no magnetic order. Its competing phases and elements may have used one too. Put on one zero, their energies agreed within 0.13 meV per atom in nine of ten, but about one magnetic run in fifty ended in another state."}, "notes": ["The moments are spins alone, and a site's is that within a sphere whose radius is about 0.4 of its atom's shortest bond.", "A label such as N1 counts that element's sites, in the structure's order.", "The polarisation is averaged over about 0.1 eV.", "r²SCAN can make the volume of a compound of divalent Eu 5% too small. It also binds trivalent Eu too weakly, by about 0.6 eV for each Eu atom beyond its usual error, in our test against measurement.", "r²SCAN can choose the wrong magnetic order in a metal."], "caution": "Some of these results are doubtful; see the notes after them.", "structure": {"cell": {"a": 11.944, "c": 6.933}, "sites": [["Eu", "18e", 0.4499, 0, 0.25], ["B", "18e", 0.1214, 0, 0.25], ["N", "18e", 0.2435, 0, 0.25], ["N", "18e", 0.8762, 0, 0.25]], "relaxed_in": "r²SCAN", "starting_structure": "a measured one from the Crystallography Open Database"}, "values": {"magnetic_order": "ferromagnetic", "kind_of_order_is_decided_in_this_method": true, "net_moment_μB_per_formula_unit": 6.0, "magnetisation_T": 1.47, "site_moments_μB": {"Eu": 6.2, "N1": -0.17, "N2": -0.1}, "spin_polarisation_at_fermi_level_percent": 100, "whole_band_gap_of_the_insulating_spin_eV": 3.71, "list_of_orders": [{"order": "parallel spins", "energy_meV_per_magnetic_atom": 0}, {"order": "spins opposed in none of the Eu–Eu pairs at 3.34 Å, 1/3 at 3.67 Å, 2/3 at 5.04 Å and none at 5.21 Å", "energy_meV_per_magnetic_atom": 28}, {"order": "spins opposed in 1/3 of the Eu–Eu pairs at 3.34 Å, half at 3.67 Å, 1/3 at 5.04 Å and 2/3 at 5.21 Å", "energy_meV_per_magnetic_atom": 37}, {"order": "spins opposed in 1/3 of the Eu–Eu pairs at 3.34 Å, half at 3.67 Å, all at 5.04 Å and 2/3 at 5.21 Å", "energy_meV_per_magnetic_atom": 51}]}, "ground_state": {"method": "r²SCAN", "program": "dft", "energy_above_hull_meV_per_atom": 0}, "notes_on_the_results": {"notes": ["By their coarse meshes of k-points, the list's energies can be several meV off.", "Learned potentials relaxed some other structures of this formula and put them higher, and DFT didn't calculate them, so one may still be lower.", "Its Eu has a moment of about 6 μB, which marks it as trivalent, or nearly so. The real trivalent ion has no moment in its ground state, since its orbital moment, which is left out here, cancels its spin. r²SCAN also puts its one empty majority-spin 4f level at or just above the Fermi level, which closes any real gap or makes it far too narrow.", "The pairs that N bridges at over 140° are Eu–N–Eu at 5.04 Å (170°) and 5.21 Å (164°).", "This is the lowest state found from ten collinear starts. The list's distances and energies, per Eu, are from rougher runs with fewer k-points, on the structure relaxed from parallel spins. With the two compared states relaxed and with the full k-points, the best other state lies 28 meV per Eu higher. The list leaves out further states, from +61 up.", "It is a half-metal, with its gap in the minority spin. r²SCAN puts europium's filled 4f states too high, which often closes a gap, and then makes its magnetic order and spin polarisation unreliable. In that functional the crystal's electrons nearly fill whole bands, so the real one may well be a semiconductor."]}}